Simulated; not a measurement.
{"formula": "CuAlO2", "space_group": "P6_3/mmc", "property": "point defect", "of": {"defect": "Al on Cu's site"}, "method": {"name": "r²SCAN supercell at one k-point, searched from several starting structures in PBEsol, corrected for its size, and set against HSE06's band edges", "program": "VASP 6.6.1, with our DFT code for the band edges and the permittivity, and pydefect 0.10.1 for the correction", "known_error": "This sort of defect wasn't checked systematically, but donors' levels deeper than 0.1 eV were 0.4 eV from measured ones on average, and anion vacancies' 0.6 eV; formation energies were 0.5 eV off for Schottky and Frenkel pairs, nearly all in halides, and a like calculation of neutral oxygen vacancies was 0.8 eV off."}, "notes": ["Charges from +2 to −2 were calculated, in a supercell of 96 atoms whose images lie 9.9 Å apart. There, at one mean-value k-point, away from Γ, VASP relaxed 13 defect structures with PBEsol, and then, with r²SCAN, the best at each charge that the defect held. A relaxation stops, often at its first step in the second functional, once it is predicted to gain under 4 meV more in the first or 8 meV in the second, and that gain is counted. One that runs out of steps may have up to 50 meV left. The size correction (after Kumagai and Oba) uses a static permittivity of 6.7 to 10.2 by axis.", "O₂ is taken as no richer than at 1000 K and 1 bar, and all else is at 0 K.", "The remaining notes are on the crystal's structure and ground state.", "r²SCAN puts Cu's and Ag's filled d levels too high, so such a compound's gap is typically 0.8 to 1.5 eV too narrow, and can close."], "caution": "Some of these results are doubtful; see the notes after them.", "values": {"host_band_gap_eV": 3.49, "stable_charges": null, "transition_levels": [{"charges": "+2/+1", "above_valence_band_eV": null, "below_conduction_band_eV": null}, {"charges": "+1/0", "above_valence_band_eV": null, "below_conduction_band_eV": null}, {"charges": "0/-1", "above_valence_band_eV": 3.09, "below_conduction_band_eV": 0.4}], "formation_energy_with_fermi_level_at_valence_band_top_eV": {"+2": null, "+1": null, "0": 5.5, "-1": 8.59, "-2": 12.11}, "formation_energy_with_fermi_level_in_mid_gap_eV": null, "growth_for_these_energies": {"favours_the_defect": "most", "chemical_potentials_from_elements_at_0_K_eV": {"Al": -5.64, "Cu": 0.0}, "in_equilibrium_with": ["elemental Cu", "solid Al₂O₃ from the Materials Project"]}, "opposite_growth": {"chemical_potentials_from_elements_at_0_K_eV": {"Al": -6.07, "Cu": 0.0}, "in_equilibrium_with": ["solid CuO from the Materials Project"], "adds_to_formation_energy_eV": 0.43}, "unpaired_electrons": {"+2": 0, "+1": 1, "0": 0, "-1": 1}}, "structure": {"cell": {"a": 2.845, "c": 11.295}, "sites": [["Cu", "2c", "1/3", "2/3", 0.25], ["Al", "2a", 0, 0, 0], ["O", "4f", "1/3", "2/3", 0.0853]], "relaxed_in": "r²SCAN", "starting_structure": "a measured one from the Crystallography Open Database"}, "ground_state": {"method": "r²SCAN", "program": "our DFT code", "energy_above_hull_meV_per_atom": 0, "magnetic_order": "none"}, "notes_on_the_results": {"notes": ["Aligned by the mean electrostatic potential, HSE06's valence-band top lies 0.86 eV below r²SCAN's, and its conduction-band bottom 0.35 eV above r²SCAN's, whose gap is 2.28 eV with the supercell's settings. Unless it is said below, a deep level stays put while those edges move, so its depth changes by that edge's shift.", "At a charge of +2, it has 2 O at 1.77 Å, where Cu had 2 O at 1.86 Å. At a charge of +1, with one unpaired electron and 58% of the atoms' spin on one Al, three Cu and two O, it has 2 O at 1.83 Å, where Cu had 2 O at 1.86 Å. At a charge of 0, it has 2 O at 1.89 Å, where Cu had 2 O at 1.86 Å. At a charge of −1, with one unpaired electron and 61% of the atoms' spin on three Cu and one Al, it has 2 O at 1.93 Å, where Cu had 2 O at 1.86 Å.", "The following capture's numbers are only for information, and aren't settled, since the energy of one of its two charges isn't. At a charge of 0 the defect can capture a hole from the valence-band top, which frees 1.84 eV. The atoms then move, by 1.1 amu^½ Å in mass-weighted distance, and give 0.35 eV to phonons, so the emission peaks at 1.50 eV. Of that relaxation, 0.16 eV is the correction for the cell's size, mostly for the ions' polarisation beyond it. The motion and its forces are only those within the cell. By the forces that set off that motion, the phonons' mean energy is 84 meV. That makes the band 0.40 eV wide at half its height in the cold, and 0.42 eV at 300 K. The classical barrier to capture and the Huang–Rhys factor are too sensitive to the small forces that were left on the initial structure to be given. Any error in HSE06's gap passes into these energies. Stiff modes rule the phonons' mean energy, so a Huang–Rhys factor made from it would be a lower bound. In our tests in GaN, this method's emission peaks were 0.15 to 0.9 eV too low.", "This method gives each carrier all of its band edge's move from r²SCAN to HSE06, or none of it, though a carrier may really take a part. Carriers that several atoms near the defect share are given none, which may leave the calculated state too low at a charge of +2 and +1. So the energy at a charge of +2 or +1 turns on that, and isn't settled. That leaves the list of stable charges and the levels (+2/+1) and (+1/0) unsettled.", "These numbers aren't settled, and are only for information. The charges that came out stable are +2, +1, 0 and −1. With the Fermi level at the valence-band top, the formation energy came out at 2.54 eV at a charge of +2 and 3.65 eV at +1. Counted from the valence-band top, the runs put the level (+2/+1) at 1.12 eV and the level (+1/0) at 1.84 eV. In mid-gap the formation energy came out at 5.40 eV.", "Only the nearest neighbours are listed, so longer bonds may be left out. HSE06 often makes so wide a gap too narrow, by a few tenths of an eV or, in the widest, by over 2 eV, so levels may lie further from one edge or both than is given, and one just inside the true gap may be missed. The edges' error also passes into the formation energies of charged states, and of those with a shallow or localised carrier."]}, "run_times": {"this_property": ["Our DFT code, r²SCAN single point (8 atoms, 128 k-points): 3 s on 4 vCPUs (AMD EPYC 9R45).", "Our DFT code, HSE06 single point with band energies (8 atoms, 128 k-points, bands at 4 k-points): 19 s on 16 vCPUs (Intel Xeon).", "Our DFT code, r²SCAN single point with band energies (8 atoms, 300 k-points, bands at 4 k-points): 5 s on 4 vCPUs (Intel Xeon 6975P-C).", "Our DFT code, r²SCAN DFPT Γ-point phonons, permittivity and Born charges with their ground state (8 atoms, 300 k-points, further k-points of its own for the field's response): 28 s on 4 vCPUs (AMD EPYC 9R45).", "pydefect, finite-size charge corrections, 16 runs: 2 to 3 s each on 4 vCPUs, summing to 39 s.", "Its runs, timed or not, include those on the perfect crystal, and any on an element, but not those behind its hull of competing phases."]}}